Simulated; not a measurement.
{"formula": "YCo3", "space_group": "Cmcm", "property": "plasma frequency and Fermi velocity", "method": {"name": "r²SCAN", "program": "The DFT code and BoltzTraP2 26.3.1", "known_error": "In our tests on 28 metals, its plasma frequencies missed the measured ones by 13% in the median and were mostly too high, most of all in the magnets Fe and FeSn, at 1.7 and 2.6 times the measured."}, "notes": ["BoltzTraP2 interpolated the bands from 1910 irreducible k-points. The sums over the Fermi surface are at 300 K, without spin–orbit coupling. The plasma frequency is Drude's, unscreened. All electrons are taken to have one mean free path λ, which isn't calculated. Correlations that make electrons heavier are left out.", "These are the figures of the magnetic order that is given, and can change much with that order.", "The remaining notes are on the crystal's structure and ground state.", "r²SCAN puts the magnetic metals Cr, Fe and Co too low in energy beside many of their compounds, so one that has been made can seem unstable, most of all where that element is among its competing phases.", "r²SCAN can give a metal moments that are too large, or that the real one lacks, and can choose the wrong order."], "structure": {"cell": {"a": 4.889, "b": 8.975, "c": 16.074}, "sites": [["Y", "4c", 0, 0.3559, 0.25], ["Y", "8f", 0, 0.3371, 0.0384], ["Co", "4a", 0, 0, 0], ["Co", "4c", 0, 0.0258, 0.25], ["Co", "4c", 0, 0.6884, 0.25], ["Co", "8f", 0, 0.1566, 0.629], ["Co", "16h", 0.2466, 0.0927, 0.1274]], "relaxed_in": "r²SCAN", "starting_structure": "a calculated one from the Materials Project"}, "values": {"plasma_frequency_eV": 2.56, "rms_fermi_velocity_1e5_m_per_s": 2.46, "resistivity_times_mean_free_path_1e-16_ohm_m2": 22.9, "lowest_plasma_frequency_eV": 2.13, "highest_plasma_frequency_eV": 2.85, "resistivity_times_mean_free_path_along_best_axis_1e-16_ohm_m2": 19.8, "resistivity_times_mean_free_path_along_worst_axis_1e-16_ohm_m2": 32.2, "spin_polarisation_of_current_percent": 67}, "ground_state": {"method": "r²SCAN", "program": "dft", "energy_above_hull_meV_per_atom": 39, "magnetic_order": "ferromagnetic"}, "notes_on_the_results": {"notes": ["The plasma frequency is 2.85 eV along c, 2.65 along a and 2.13 along b, with a root mean square of 2.56.", "The resistivity times λ is 19.8 × 10⁻¹⁶ Ω m² along c, 20.3 along a and 32.2 along b, with a harmonic mean of 22.9.", "The mean plasma frequency is 2.34 eV for the majority spin and 1.05 eV for the minority spin, which add in squares. In these sums the two spins have 0.22 and 0.39 states per eV and atom, with root-mean-square velocities of 3.76 and 1.26 × 10⁵ m/s. With one relaxation time, the current's spin polarisation is 67%, in favour of the majority spin.", "The remaining notes are on the crystal's structure and ground state.", "The crystal's relaxation began in space group P6_3/mmc with 24 atoms in the primitive cell, and didn't keep that symmetry."]}, "run_times": {"this_property": ["r²SCAN single point with band energies, 26 runs (24 atoms, 240 k-points, spin-polarised): from 81 s (bands at 59 k-points) to 4.0 min (bands at 160 k-points) on 16 vCPUs (AMD EPYC), summing to 82 min.", "BoltzTraP2, band interpolation and Boltzmann transport, 5 runs (24 atoms): from 6 s (37 bands, 59 irreducible k-points) to 31 s (38 bands, 1,910 irreducible k-points) on 4 vCPUs (AMD EPYC), summing to 65 s.", "Together these used 22 vCPU-hours."]}}